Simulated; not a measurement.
{"step": "SiBrN(CH3)2* → SiN(CH3)2* + Br*", "face": "C54-TiSi₂(131)", "about": "Part of a network of reactions for the thermal atomic layer deposition of TiSi2 on itself. The slab was cut from the crystal at rev-vdW-DF2's lattice (a = 4.805, b = 8.267, c = 8.541 Å), and is 7.5 Å thick, with its lowest 50% of atoms held and Si and Ti outermost. In rev-vdW-DF2 its surface energy is 10% above that of the lowest face that was tried, (111), at chemical potentials midway between those of the film's equilibria with its two neighbouring solids. In rev-vdW-DF2's tests of this slab with Cl, CO and an adatom, a finer k-mesh than the energies' moved an energy of adsorption by up to 0.01 eV (0.8%), a wider cell (where the site was the same) by 0.008 eV (0.5%), and more held layers by 0.01 eV (0.7%), where the percentages are of those energies' mean size. By rev-vdW-DF2's static energies this ending would take up more Si even at the film's Si-poor limit, so a lone fragment here binds to a face that would probably be partly covered. The film is taken to be this form of the crystal, though it may grow in another, or be amorphous.", "method": "Plane-wave PAW DFT in our DFT code. rev-vdW-DF2 made the structures and vibrations, from starts that learned potentials proposed, and r²SCAN+rVV10, optB88-vdW and RPBE are single points on those structures. optB88-vdW is close kin to rev-vdW-DF2, so their agreement shows little, and RPBE has no dispersion, so it binds large fragments too weakly. A star marks what is adsorbed. Each fragment is alone in its cell on a clean face, where a film that grows is crowded and rough. Energies are electronic, with no zero-point energy unless they say so. The slab is Ti24Si48, with its lowest 36 atoms held, in a cell of 1.11 nm² by 25 Å, with a dipole correction. Its k-mesh is 2×2 shifted for structures and 3×3 shifted for energies, which are extrapolated from a Gaussian smearing of 0.2 eV. Each energy had a search for lower electronic states. rev-vdW-DF2's also tested for a magnet, and the other methods have spin only where it found one. Wavenumbers are with the slab held still, so by the reduced mass the stretch of a bond to one of its atoms is too low, by up to about half where that atom is much the lighter. Reactants and products are each at their lowest found, and apart, from runs that aren't among those timed here. Atoms count as bonded within 1.22 times the sum of their covalent radii plus 0.1 Å, and hollows of different stacking aren't told apart.", "search": "The learned potential PET-MAD began 18 scans and 40 guesses with the bonds half made, and refined the lowest, which it also tried at 24 other places. Another learned potential climbed from 32 copies of the lowest tops. DFT tried 4 of the lowest paths, and a lower one may exist. Moves between sites and conformers are taken to be faster than the step. One calculator jumped between all these structures, which is the likely cause of any warning on its trajectory's energy.", "known_errors": ["Against 15 barriers of small molecules on Ru, Rh, Ir and NiAl, derived from measurements (three are those of functionals that match molecular beams, one of them RPBE), the mean absolute error was 0.41 eV (46% of the mean size) in rev-vdW-DF2, 0.50 (55%) in r²SCAN+rVV10, 0.35 (39%) in optB88-vdW and 0.16 (18%) in RPBE. On average rev-vdW-DF2 put the 7 from the gas 0.56 eV (77%) too low, the 5 splittings on the surface 0.29 eV (31%) too low and the 3 recombinations 0.28 eV (22%) too high. In rev-vdW-DF2, 29 differences between them of over 0.2 eV (0.87 on average) were 58% off, and 86% had the right sign. So rev-vdW-DF2 missed our pass mark (0.2 eV and 25%, with differences under 50% off and 85% right in sign). RPBE met it. Trends between faces are barely tested. No measured case had a halogen, a precursor or a large ligand, or was on Mo or a silicide.", "A random 162 steps were searched again on PET-MAD alone, about three times as hard and from another seed. In rev-vdW-DF2 its top was over 0.1 eV lower (about 14% of a typical barrier) in 24, and that much higher in 11. Only 10 of the lower ones were converged saddles that lead to the products, and those were at most 0.5 eV lower.", "As a test of the program alone, VASP made r²SCAN+rVV10 single points on the same structures for 1099 steps of smaller fragments without spin. Its barriers differed from our DFT code's by a mean 0.004 eV (0.6% of their mean size), and by at most 0.03."], "outcome": "The top is a saddle that was converged on DFT's forces, with a negative curvature along its mode. DFT relaxations from its two sides gave the structures before and after it. Those could stop at 0.05 eV/Å, so either may be a shelf and no true minimum. The Si–Br distance is already 3.18 Å in the minimum before this saddle, which is past what counts as a bond. ", "top_above_the_reactants_eV": {"rev-vdW-DF2": 0.28, "r²SCAN+rVV10": 0.28, "optB88-vdW": 0.24, "RPBE": -0.08, "range": "0.36 eV, 164% of their mean size (0.04 eV without RPBE)"}, "reaction_energy_eV": {"rev-vdW-DF2": -1.21, "r²SCAN+rVV10": -1.34, "optB88-vdW": -1.25, "RPBE": -1.34, "range": "0.13 eV, 10% of their mean size (0.13 eV without RPBE)", "signs": "agree"}, "rates": {"about": "By transition-state theory, at kT/h over the highest in free energy of the top and the two sides, with no tunnelling, diffusion or count of equivalent paths. Where two fragments meet, a constant is per site, and is to be multiplied by both coverages. The adsorbate's atoms vibrate harmonically on a rigid slab, with imaginary modes and those under 50 cm⁻¹ raised to that, which understates the entropy of what is loosely bound.", "°C": [200, 300, 400], "forward": {"rev-vdW-DF2_zero_point_change_to_the_top_eV": -0.02, "rev-vdW-DF2_prefactor_over_the_top_at_300_°C_per_s": "9.7e+13", "log10_rate_constant_per_s": {"rev-vdW-DF2": [11.2, 11.7, 12.1], "r²SCAN+rVV10": [11.2, 11.8, 12.1], "optB88-vdW": [11.6, 12.1, 12.4], "RPBE": [13.0, 13.1, 13.1], "range": [1.8, 1.4, 1.0], "range_without_RPBE": [0.4, 0.4, 0.3]}}, "backward": {"rev-vdW-DF2_zero_point_change_to_the_top_eV": -0.02, "rev-vdW-DF2_prefactor_over_the_top_at_300_°C_per_s": "1.1e+14", "log10_rate_constant_per_s": {"rev-vdW-DF2": [-1.8, 1.0, 3.0], "r²SCAN+rVV10": [-3.1, -0.1, 2.1], "optB88-vdW": [-1.7, 1.0, 3.0], "RPBE": [-1.3, 1.3, 3.1], "range": [1.8, 1.4, 1.0], "range_without_RPBE": [1.4, 1.1, 0.9]}}}, "in_rev-vdW-DF2": {"apart": {"SiBrN(CH3)2*": "N to 1 Ti; Si to 2 Si and 2 Ti; Br to 1 Ti", "Br*": "Br to 1 Ti", "SiN(CH3)2*": "N to 1 Ti; Si to 3 Si and 2 Ti"}, "along_the_path": {"before": {"eV_against_the_top_on_the_structures_mesh": -0.03, "parting_Si10–Br11_Å": 3.18, "bonded": "Si to 1 Si and 1 Ti; Br to 1 Ti"}, "top": {"eV_against_the_top_on_the_structures_mesh": 0.0, "parting_Si10–Br11_Å": 3.64, "bonded": "Si to 2 Si and 1 Ti; Br to 1 Ti"}, "after": {"eV_against_the_top_on_the_structures_mesh": -0.39, "parting_Si10–Br11_Å": 4.55, "bonded": "Si to 2 Si and 1 Ti; Br to 1 Ti"}}, "at_the_top": {"bonds_to_the_slab_Å": {"Si10–Ti(s)": [2.32], "Si10–Si(s)": [2.66, 2.87], "Br11–Ti(s)": [2.43]}, "own_bonds_Å": {"C1–N5": 1.46, "N5–C6": 1.46, "N5–Si10": 1.7}, "bader_charge_e": -0.53, "bader_charges_e": {"C1": 0.34, "N5": -1.48, "C6": 0.34, "Si10": 0.77, "Br11": -0.59}, "work_function_eV": {"clean": 4.38, "with_it": 4.01}, "d_band_centre_of_the_bonded_atoms_when_clean_eV": 1.09, "largest_move_of_a_slab_atom_Å": 0.22, "wavenumbers_cm-1": "38i 36 37 45 48 79 90 162 174 187 203 279 293 385 700 983 1048 1073 1124 1147 1278 1397 1420 1422 1432 1441 1466 2902 2905 2949 2957 3006 3019", "structure_Å": "C1 0.00 0.00 3.71; H2 -0.42 0.60 4.54; H3 0.80 -0.64 4.12; H4 0.44 0.68 2.97; N5 -1.03 -0.82 3.10; C6 -1.65 -1.79 4.00; H7 -2.13 -1.28 4.86; H8 -2.42 -2.38 3.47; H9 -0.89 -2.49 4.39; Si10 -1.61 -0.64 1.51; Br11 -3.10 2.52 2.53; Ti(s) -2.29 -0.55 -0.70; Si(s) -1.67 -3.08 -0.01; Si(s) -0.64 1.28 -0.05; Ti(s) -3.23 2.48 0.11"}}, "notes": ["In RPBE the top lies below the reactants or the products, so the barrier is only the rise to the higher of those."], "doubts": ["Some of these results are doubtful; see the notes after them."], "notes_on_the_results": {"doubts": ["SiBrN(CH3)2* has a pose 0.74 eV lower in rev-vdW-DF2 that counts as broken, though its Si–Br distance is only 3.14 Å, so its energy depends on where a bond is taken to end."]}, "run_times": ["a search for a fragment's poses with the learned potential PET-MAD (83 atoms): 550 s on 16 vCPUs (Intel Xeon).", "a search for a step's saddles with the learned potential PET-MAD (83 atoms): 1,023 s on 16 vCPUs (Intel Xeon).", "rev-vdW-DF2 search for a saddle and its ends in our DFT code, with the learned potential PET-MAD choosing the steps, 5 runs (83 atoms): 192 to 1,519 s each on 16 vCPUs (AMD EPYC, Intel Xeon).", "rev-vdW-DF2 relaxation of a slab in our DFT code (72 atoms): 31 s on 16 vCPUs (AMD EPYC).", "rev-vdW-DF2 single point on a slab in our DFT code, with a search for lower electronic states, 3 runs (72 to 83 atoms): 14 to 779 s each on 16 vCPUs (AMD EPYC, Intel Xeon).", "r²SCAN+rVV10 single point on a slab in our DFT code, with a search for lower electronic states, 2 runs (72 to 83 atoms): 104 to 338 s each on 16 vCPUs (AMD EPYC, Intel Xeon).", "optB88-vdW single point on a slab in our DFT code, with a search for lower electronic states, 2 runs (72 to 83 atoms): 31 to 103 s each on 16 vCPUs (AMD EPYC, Intel Xeon).", "RPBE single point on a slab in our DFT code, with a search for lower electronic states, 2 runs (72 to 83 atoms): 40 to 74 s each on 16 vCPUs (Intel Xeon).", "searches for saddles and their ends with a learned potential, and not DFT (83 atoms): 24 s on one shared H100.", "rev-vdW-DF2 relaxation of a held top in our DFT code, with the learned potential PET-MAD choosing the steps (83 atoms): 459 s on 16 vCPUs (Intel Xeon).", "rev-vdW-DF2 force constants of an adsorbate by finite differences in our DFT code, 2 runs (83 atoms): 428 to 699 s each on 16 vCPUs (Intel Xeon)."]}